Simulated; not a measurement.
{"formula": "W(BO3)2", "space_group": "C2/m", "property": "one free layer's structure and bands, and the energy to peel it off the crystal", "method": {"name": "r²SCAN+rVV10, with HSE06 for the gap that is marked so", "program": "dft", "known_error": "In our tests its exfoliation energies lay within the wide scatter of measurements for three crystals and 35% under the one measurement for a fourth, the gaps of 11 monolayers were on average a fifth narrower than tunnelling spectra give on a substrate (which itself narrows them), and the ionisation energies of three dichalcogenides were within 0.15 eV of the usual values on a substrate, so that with the narrow gaps their affinities came out 0.4 to 0.6 eV too large, while wide-gap BN's ionisation energy was 1.5 eV too small. Those tests were all without HSE06."}, "notes": ["The layer's other figures leave out spin–orbit coupling.", "The shortest contact between the crystal's layers is O–O.", "The layer was relaxed with about 14 Å of vacuum between its images, keeping its symmetry, and wasn't tested for distortions or unstable vibrations. Its cell is converged to about 0.3% by its stress, with any steps made between relaxations in fixed cells.", "The space group and the ground state are the bulk crystal's, as are the sizes of the errors in the later notes, though their warnings about the method hold for the layer too.", "The remaining notes are on the crystal's structure and ground state.", "The gap in r²SCAN+rVV10 is typically 20 to 30% too narrow, by our tests."], "caution": "Some of these results are doubtful; see the notes after them.", "structure": {"free_layer": {"layer_group_in_its_standard_setting": "p-3m1", "cell": {"a": 5.037, "b": 5.037, "gamma": 120.0}, "columns": ["element", "x", "y", "height_Å"], "atoms": [["W", 0.0, 0.0, 0.0], ["B", 0.6667, 0.3333, -1.107], ["B", 0.3333, 0.6667, 1.107], ["O", 0.3542, 0.1771, -1.097], ["O", 0.8229, 0.1771, -1.097], ["O", 0.8229, 0.6458, -1.097], ["O", 0.1771, 0.3542, 1.097], ["O", 0.1771, 0.8229, 1.097], ["O", 0.6458, 0.8229, 1.097]], "relaxed_in": "r²SCAN+rVV10"}, "bulk_crystal": {"cell": {"a": 8.718, "b": 5.022, "c": 4.888, "beta": 97.68}, "sites": [["W", "2a", 0, 0, 0], ["B", "4i", 0.3392, 0, 0.2285], ["O", "4i", 0.185, 0, 0.2549], ["O", "8j", 0.0847, 0.2653, 0.7897]], "relaxed_in": "r²SCAN+rVV10", "starting_structure": "a calculated one from the Alexandria database"}}, "values": {"exfoliation_energy_meV_per_Å2": 14.6, "exfoliation_energy_meV_per_atom": 35, "exfoliation_energy_from_a_better_stacking_meV_per_Å2": 17.5, "layer_band_gap_eV": 1.97, "layer_gap_is_direct": true, "layer_valence_top_at": "Γ", "layer_conduction_bottom_at": "Γ", "layer_band_gap_hse06_eV": 3.01, "layer_band_gap_with_spin_orbit_eV": 1.92, "layer_ionisation_energy_eV": 7.34, "layer_electron_affinity_eV": 5.36, "layer_magnetic_order": "none", "layer_thickness_between_outermost_nuclei_Å": 2.21, "layer_strain_when_freed_percent": {"least": 0.1, "greatest": 0.3}, "layer_spacing_in_the_crystal_Å": 4.84, "shortest_contact_between_layers_Å": 3.01}, "ground_state": {"method": "r²SCAN+rVV10", "program": "dft", "energy_above_hull_meV_per_atom": 126, "magnetic_order": "none"}, "notes_on_the_results": {"notes": ["By an estimate from runs of rigid layers, the crystal would gain 2.9 meV/Å² by sliding its layers to another stacking.", "Where the edges lie is less sure than the gap, since other valleys may come close.", "In HSE06, by the DFT code, at the same positions and without spin–orbit coupling, the layer's gap is 3.01 eV, direct or nearly so. The crystal's gap in HSE06 is 2.97 eV.", "In the DFT code's r²SCAN+rVV10, the layer's gap is 1.92 eV with spin–orbit coupling and 1.97 eV without."]}, "run_times": {"this_property": ["r²SCAN+rVV10 single point, 56 runs (9 atoms): from 6 s to 13 s (both of those: 150 k-points) on 4 vCPUs (AMD EPYC), summing to 9.2 min.", "r²SCAN+rVV10 relaxation in a fixed cell, 4 runs (9 atoms, 25 k-points, cell with vacuum): from 12 s (5 steps) to 21 s (8 steps) on 4 vCPUs (AMD EPYC), summing to 60 s.", "r²SCAN+rVV10 single point with band energies, 2 runs (9 atoms, 25 k-points, bands at 48 k-points, cell with vacuum): 5 to 7 s each on 16 vCPUs (AMD EPYC).", "r²SCAN+rVV10 single point with band energies, 2 runs (9 atoms, 25 k-points, bands at 18 k-points, cell with vacuum): 10 s each on 4 vCPUs (AMD EPYC).", "HSE06 single point with band energies, 2 runs (9 atoms, bands at 1 k-point): 8 s (90 k-points) and 11 s (36 k-points, cell with vacuum) on 16 vCPUs.", "r²SCAN+rVV10+SOC single point with band energies (9 atoms, 36 k-points, bands at 7 k-points, cell with vacuum): 5 s on 16 vCPUs (AMD EPYC).", "Together these used 52 vCPU-minutes."]}}